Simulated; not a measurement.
{"formula": "CuBS2", "space_group": "I-42d", "property": "point defect", "of": {"defect": "Be on B's site"}, "method": {"name": "r²SCAN supercell at one k-point, searched from several starting structures in PBEsol, corrected for its size, and set against HSE06's band edges", "program": "VASP 6.6.1, with our DFT code for the band edges and the permittivity, and pydefect 0.10.1 for the correction", "known_error": "Twenty-four acceptors' levels were 0.26 eV from measured ones on average, and mostly too deep; formation energies were 0.5 eV off for Schottky and Frenkel pairs, nearly all in halides, and a like calculation of neutral oxygen vacancies was 0.8 eV off."}, "notes": ["Charges from +1 to −1 were calculated, in a supercell of 64 atoms whose images lie 10.0 Å apart. There, at one mean-value k-point, away from Γ, VASP relaxed six defect structures with PBEsol, and then, with r²SCAN, the best at each charge that the defect held. A relaxation stops, often at its first step in the second functional, once it is predicted to gain under 4 meV more in the first or 8 meV in the second, and that gain is counted. One that runs out of steps may have up to 50 meV left. The size correction (after Kumagai and Oba) uses a static permittivity of 9.0 to 9.2 by axis.", "The remaining notes are on the crystal's structure and ground state.", "r²SCAN puts Cu's and Ag's filled d levels too high, so such a compound's gap is typically 0.6 to 1.1 eV too narrow, and can close."], "caution": "Some of these results are doubtful; see the notes after them.", "structure": {"cell": {"a": 4.988, "c": 9.042}, "sites": [["Cu", "4a", 0, 0, 0], ["B", "4b", 0, 0, 0.5], ["S", "8d", 0.303, 0.25, 0.125]], "relaxed_in": "r²SCAN", "starting_structure": "a calculated one from the Materials Project"}, "values": {"host_band_gap_eV": 2.77, "stable_charges": [0, -1], "transition_levels": [{"charges": "0/-1", "above_valence_band_eV": 0.13, "below_conduction_band_eV": 2.64, "kind": "shallow acceptor"}], "formation_energy_with_fermi_level_at_valence_band_top_eV": {"0": 0.94, "-1": 1.07}, "formation_energy_with_fermi_level_in_mid_gap_eV": -0.31, "growth_for_these_energies": {"favours_the_defect": "most", "chemical_potentials_from_elements_at_0_K_eV": {"Be": -1.73, "B": -0.35}, "in_equilibrium_with": ["solid BeS from the Materials Project", "solid Cu₃BS₄ from Alexandria"]}}, "ground_state": {"method": "r²SCAN", "program": "our DFT code", "energy_above_hull_meV_per_atom": 0, "magnetic_order": "none"}, "notes_on_the_results": {"notes": ["Aligned by the mean electrostatic potential, HSE06's valence-band top lies 0.72 eV below r²SCAN's, and its conduction-band bottom 0.08 eV above r²SCAN's, whose gap is 1.97 eV with the supercell's settings. Unless it is said below, a deep level stays put while those edges move, so its depth changes by that edge's shift.", "The level (0/−1) is shallow: no deeper state of its hole was found by a search that began in PBEsol, and a hydrogen-like model with a calculated band mass of 0.76 free-electron masses binds it by roughly 0.13 eV.", "At a charge of −1, it has 4 S at 2.06 Å, where B had 4 S at 1.95 Å.", "With the Fermi level less than 1.70 eV below the conduction-band bottom its energy is below zero, so it would form until it had pushed the Fermi level back.", "Only the nearest neighbours are listed, so longer bonds may be left out. HSE06 often makes so wide a gap too narrow, by a few tenths of an eV or, in the widest, by over 2 eV, so levels may lie further from one edge or both than is given, and one just inside the true gap may be missed. The edges' error also passes into the formation energies of charged states, and of those with a shallow or localised carrier."]}, "run_times": {"this_property": ["Our DFT code, r²SCAN single point (8 atoms, 75 k-points): 4 s on 4 vCPUs (AMD EPYC).", "Our DFT code, HSE06 single point with band energies (8 atoms, 75 k-points, bands at 2 k-points): 20 s on 16 vCPUs (AMD EPYC).", "Our DFT code, r²SCAN single point with band energies (8 atoms, 6×6×6 k-mesh, bands at 4 k-points): 6 s on 4 vCPUs (AMD EPYC).", "Our DFT code, r²SCAN DFPT Γ-point phonons, permittivity and Born charges with their ground state (8 atoms, 128 k-points, 128-point k-mesh for the density and further k-points of its own for the field's response): 12 s on 16 vCPUs (AMD EPYC).", "pydefect, finite-size charge corrections, 5 runs: 2 to 3 s each on 4 vCPUs (AMD EPYC), summing to 14 s.", "Its runs, timed or not, include those on the perfect crystal, and any on an element, but not those behind its hull of competing phases."]}}